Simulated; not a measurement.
{"formula": "Ag2SiS3", "space_group": "Cmc2_1", "property": "electronic permittivity and Born charges", "method": {"name": "HSE06 perturbation theory, with the ions held, on the structure from r²SCAN", "program": "dft", "known_error": "In our tests of HSE06 on 19 crystals without moments, the electronic permittivity was typically 2% from the measured one, and at worst 35% too low."}, "notes": ["Those differ slightly, which adds to the error of any difference between the runs, and can by itself fail a check.", "The indices and the reflectance, at normal incidence, hold well below the gap and above the vibrations, and the polarisability is by Clausius and Mossotti's relation. A single permittivity is a mean over directions, and the single index and the reflectance follow from the mean electronic permittivity. The principal indices are listed lowest first, and the birefringence is their spread.", "Tensors have x along a and y in the plane of a and b, and a Born tensor is that of the atom at its site's listed position, with a row for each direction of the field. An element's sites are numbered in the structure's order.", "The structure's stability wasn't tested in HSE06.", "The remaining notes are on the crystal's structure and ground state.", "r²SCAN puts Cu's and Ag's filled d levels too high, so such a compound's gap is typically 0.6 to 1.1 eV too narrow, and can close."], "caution": "Some of these results are doubtful; see the notes after them.", "values": {"electronic_permittivity": 5.69, "refractive_index": 2.39, "principal_refractive_indices": [2.351, 2.393, 2.412], "birefringence": 0.06, "reflectance_below_the_gap": 0.167, "electronic_polarisability_Å3_per_formula_unit": 18.6, "electronic_permittivity_tensor": [[5.53, 0, 0], [0, 5.73, 0], [0, 0, 5.82]], "born_charges_e": [{"site": "Ag", "mean": 1.11, "tensor": [[1.1, 0.07, -0.07], [0.06, 1.12, 0], [-0.06, 0.06, 1.11]]}, {"site": "Si", "mean": 3.08, "tensor": [[3.06, 0, 0], [0, 3.0, 0.31], [0, -0.28, 3.17]]}, {"site": "S1", "mean": -1.87, "tensor": [[-0.82, 0, 0], [0, -2.13, -0.87], [0, -0.72, -2.68]]}, {"site": "S2", "mean": -1.71, "tensor": [[-2.22, 0.45, 0.26], [0.63, -1.56, -0.21], [0.26, -0.16, -1.36]]}]}, "structure": {"cell": {"a": 11.546, "b": 7.055, "c": 6.28}, "sites": [["Ag", "8b", 0.1482, 0.1353, 0], ["Si", "4a", 0, 0.3463, 0.472], ["S", "4a", 0, 0.3707, 0.8288], ["S", "8b", 0.1537, 0.2077, 0.3953]], "relaxed_in": "r²SCAN", "starting_structure": "a calculated one from the Open Quantum Materials Database"}, "ground_state": {"method": "r²SCAN", "program": "dft", "energy_above_hull_meV_per_atom": 12, "magnetic_order": "none"}, "notes_on_the_results": {"notes": ["The field's k-mesh was a little too coarse. So HSE06's response is corrected by two thirds of the change that r²SCAN shows from that mesh to a converged one, since HSE06's electronic permittivity changed by about that share in our tests. Uncorrected, the mean electronic permittivity is 5.68.", "The remaining notes are on the crystal's structure and ground state.", "Another structure of this formula, one from the Materials Project in space group P2_1/c, lies 9 meV per atom below the crystal."]}, "run_times": {"this_property": ["HSE06 single point (12 atoms, 16 k-points): 15 s on 16 vCPUs (AMD EPYC).", "HSE06 DFPT permittivity and Born charges with their ground state (12 atoms, 16 k-points): 16 min on 16 vCPUs (AMD EPYC).", "HSE06 DFPT permittivity and Born charges with their ground state (12 atoms, 105 k-points): 30 min on 32 vCPUs (AMD EPYC).", "r²SCAN DFPT permittivity and Born charges with their ground state (12 atoms, 16 k-points): 1.9 min on 4 vCPUs (AMD EPYC).", "r²SCAN DFPT permittivity and Born charges with their ground state (12 atoms, 105 k-points): 2.3 min on 16 vCPUs (AMD EPYC).", "r²SCAN DFPT permittivity and Born charges with their ground state (12 atoms, 72 k-points, further k-points of its own for the field's response): 30 s on 16 vCPUs (AMD EPYC).", "Together these used 21 vCPU-hours."]}}